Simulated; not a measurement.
{"formula": "C14H19NO4", "space_group": "P2_1", "property": "relaxed structure and formation energy", "method": {"name": "r²SCAN+rVV10", "program": "dft", "known_error": "On molecular and organic crystals with hydrogen in our tests, none with a Hubbard U, it put 14 formation energies 0.1 eV per atom below their measured enthalpies, and made volumes 5% too small, on average. Its competing phases and elements may have used any of our builds. Put on one zero, their energies agreed within 0.13 meV per atom in nine of ten, but about one magnetic run in fifty ended in another state."}, "notes": ["The hull is built from a list of measured and predicted phases of these elements, in the same method. Most of those were relaxed by a learned potential and then loosely by DFT, which in a few left the potential's cell as it was.", "The formation energy leaves out zero-point energy, which matters with so much hydrogen, and in our tests those of compounds rich in N–H bonds lay 0.06 to 0.19 eV per atom below their measured enthalpies.", "The cohesive energy is relative to free atoms, and not to free molecules.", "An organic compound can lie far above the hull and still keep, since its bonds change only over high barriers.", "The groups are judged by their atoms' distances, and leave out bonds to metals.", "A label such as C1 counts that element's sites, in the structure's order.", "The formation energy is relative to graphite, H₂ molecules, O₂ molecules and N₂ molecules.", "Our list of phases has no other structure of this formula, so none was compared.", "In a crystal of molecules, the gap in r²SCAN+rVV10 was typically 35 to 45% narrower than by G₀W₀ in our tests."], "values": {"formation_energy_eV_per_atom": -0.312, "energy_above_hull_meV_per_atom": 133, "cohesive_energy_eV_per_atom": 4.75, "band_gap_eV": 4.61, "gap_is_direct": false, "least_direct_gap_eV": 4.63, "density_g_per_cm3": 1.33, "volume_Å3_per_atom": 8.69, "magnetic_order": "none", "covalent_groups_of_non_metals_per_formula_unit": {"C14H19NO4": 1}, "dimensions_of_bonding": 0, "is_polar": true, "nearest_neighbours_Å": {"H–O": 0.98, "H–N": 1.01, "C–H": 1.08, "C–O": 1.22, "C–C": 1.39}, "neighbours": {"C1": "1 H at 1.10 Å, 1 O at 1.41 Å and 2 C at 1.52 Å", "C2": "1 O at 1.25 Å, 1 N at 1.32 Å (O–C–N 125°) and 1 C at 1.52 Å", "C3": "2 O at 1.22 and 1.32 Å (125° apart) and 1 C at 1.52 Å", "C4": "3 C (1 at 1.39, 1 at 1.40 and 1 at 1.52 Å)", "C5": "1 H at 1.09 Å, 1 N at 1.45 Å and 2 C at 1.52 and 1.53 Å", "C6, C7, C10, C12 and C14": "1 H at 1.08 to 1.09 Å and 2 C at 1.39 to 1.40 Å (C–C–C 120°)", "C8 and C13": "3 H at 1.09 to 1.10 Å and 1 C at 1.52 to 1.53 Å", "C9": "2 H at 1.09 and 1.10 Å (107° apart) and 2 C at 1.53 Å (C–C–C 115°)", "C11": "1 H at 1.10 Å and 3 C (1 at 1.52 and 2 at 1.53 Å)", "H1, H3, H5, H7, H8, H9, H10, H11, H12, H13, H14, H15, H16, H17, H18 and H19": "1 C at 1.08 to 1.10 Å", "H2 and H4": "1 O at 0.98 to 1.00 Å, facing 1 O at 1.65 to 1.73 Å (O–H···O 167 to 169°)", "H6": "1 N at 1.01 Å, with 1 O to the side at 2.03 Å (N–H···O 110°)", "O1 and O3": "1 C at 1.22 to 1.25 Å", "O2 and O4": "1 H at 0.98 to 1.00 Å and 1 C at 1.32 to 1.41 Å", "N": "1 H at 1.01 Å and 2 C at 1.32 and 1.45 Å (C–N–C 126°)"}, "lowest_mixture_of_other_formulas": [{"formula": "C", "share_of_atoms": 0.316}, {"formula": "CH4", "space_group": "I-43m", "share_of_atoms": 0.263, "formation_energy_eV_per_atom": -0.258, "structure_is_from": "the Materials Project"}, {"formula": "H2O", "space_group": "R-3", "share_of_atoms": 0.237, "formation_energy_eV_per_atom": -1.067, "structure_is_from": "the Materials Project"}, {"formula": "NH3·H2O", "space_group": "Pbca", "share_of_atoms": 0.184, "formation_energy_eV_per_atom": -0.675}], "energy_above_that_mixture_meV_per_atom": 133}, "structure": {"cell": {"a": 8.412, "b": 8.421, "c": 9.46, "beta": 99.58}, "sites": [["C", "2a", 0.0227, 0, 0.4621], ["C", "2a", 0.0523, 0.0933, 0.3313], ["C", "2a", 0.1181, 0.9239, 0.0142], ["C", "2a", 0.1488, 0.4369, 0.5686], ["C", "2a", 0.1692, 0.0663, 0.1092], ["C", "2a", 0.1906, 0.3208, 0.6736], ["C", "2a", 0.2647, 0.4938, 0.4921], ["C", "2a", 0.3299, 0.4033, 0.1248], ["C", "2a", 0.3453, 0.1047, 0.0999], ["C", "2a", 0.3462, 0.2598, 0.6982], ["C", "2a", 0.4128, 0.2507, 0.1848], ["C", "2a", 0.4216, 0.4354, 0.5194], ["C", "2a", 0.4064, 0.7593, 0.8151], ["C", "2a", 0.4618, 0.3172, 0.6216], ["H", "2a", 0.033, 0.0839, 0.5518], ["H", "2a", 0.0631, 0.8622, 0.8192], ["H", "2a", 0.0896, 0.1653, 0.0723], ["H", "2a", 0.1083, 0.8113, 0.5656], ["H", "2a", 0.1014, 0.2769, 0.735], ["H", "2a", 0.1907, 0.9157, 0.2897], ["H", "2a", 0.2021, 0.4059, 0.1326], ["H", "2a", 0.2306, 0.5834, 0.4102], ["H", "2a", 0.3413, 0.419, 0.012], ["H", "2a", 0.3543, 0.1211, -0.0132], ["H", "2a", 0.3846, 0.5069, 0.1835], ["H", "2a", 0.3772, 0.1667, 0.7771], ["H", "2a", 0.3932, 0.2356, 0.2958], ["H", "2a", 0.345, 0.6522, 0.7692], ["H", "2a", 0.3527, 0.8608, 0.7528], ["H", "2a", 0.3818, 0.7716, 0.9247], ["H", "2a", 0.4189, 0.0009, 0.1375], ["H", "2a", 0.4171, 0.7687, 0.3593], ["H", "2a", 0.5124, 0.4798, 0.4604], ["O", "2a", 0.0185, 0.7222, 0.6976], ["O", "2a", 0.0917, 0.9607, 0.8764], ["O", "2a", 0.1085, 0.7905, 0.0612], ["O", "2a", 0.1393, 0.8781, 0.4894], ["N", "2a", 0.1493, 0.0237, 0.2534]], "relaxed_in": "r²SCAN+rVV10", "before_relaxation": {"source": "a measured one from the Crystallography Open Database", "space_group": "P2_1", "cell": {"a": 8.589, "b": 8.64, "c": 9.617, "beta": 98.4}, "sites": [["C", "2a", 0.0127, 0, 0.4572], ["C", "2a", 0.045, 0.0886, 0.3272], ["C", "2a", 0.1194, 0.9185, 0.0168], ["C", "2a", 0.1534, 0.4358, 0.5711], ["C", "2a", 0.1649, 0.0594, 0.109], ["C", "2a", 0.1912, 0.3191, 0.6692], ["C", "2a", 0.2688, 0.4917, 0.4976], ["C", "2a", 0.3209, 0.3899, 0.1149], ["C", "2a", 0.3373, 0.1001, 0.1013], ["C", "2a", 0.3427, 0.2582, 0.6933], ["C", "2a", 0.3983, 0.2457, 0.1799], ["C", "2a", 0.4211, 0.4323, 0.5246], ["C", "2a", 0.4238, 0.7543, 0.8141], ["C", "2a", 0.4563, 0.3166, 0.6198], ["H", "2a", 0.0209, 0.0711, 0.5373], ["H", "2a", 0.065, 0.8724, 0.829], ["H", "2a", 0.0973, 0.147, 0.0752], ["H", "2a", 0.109, 0.8324, 0.56], ["H", "2a", 0.1146, 0.2812, 0.7194], ["H", "2a", 0.182, 0.9384, 0.287], ["H", "2a", 0.2095, 0.384, 0.1157], ["H", "2a", 0.2447, 0.5687, 0.4304], ["H", "2a", 0.3414, 0.399, 0.0197], ["H", "2a", 0.3497, 0.1121, 0.0033], ["H", "2a", 0.3627, 0.4786, 0.1678], ["H", "2a", 0.3673, 0.1789, 0.7582], ["H", "2a", 0.3749, 0.238, 0.2764], ["H", "2a", 0.3768, 0.6614, 0.7724], ["H", "2a", 0.384, 0.8419, 0.7586], ["H", "2a", 0.3984, 0.7651, 0.9076], ["H", "2a", 0.4026, 0.0137, 0.1384], ["H", "2a", 0.4422, 0.7765, 0.3645], ["H", "2a", 0.4991, 0.4721, 0.4771], ["O", "2a", 0.0225, 0.7136, 0.7026], ["O", "2a", 0.0995, 0.9516, 0.882], ["O", "2a", 0.109, 0.7912, 0.0646], ["O", "2a", 0.1286, 0.8821, 0.4859], ["N", "2a", 0.1403, 0.0193, 0.2507]]}}, "measured": ["Measured at 294 K: a = 8.589 Å, b = 8.640 Å, c = 9.617 Å and β = 98.40° (Dalton et al., Acta Crystallographica C, 1999; COD 2008053). The relaxed volume is 6.4% smaller. In the measured cell, the relaxed fractional coordinates put every atom but H within 0.16 Å of its measured place, and every H within 0.31 Å. A measured place of H is often rough, above all where it was found with X-rays, which hardly see H and put it too near the atom that it is bonded to."], "notes_on_the_results": {"notes": ["DFT reaches this structure both by itself and after a learned potential has taken the relaxation's first steps. No distortion of lower symmetry was looked for, except any that an order of spins or orbitals brings, so the crystal may be unstable against one.", "Its volume ends 6% smaller than in the measured structure from which it began. The calculation leaves out thermal and zero-point expansion.", "The strongest bonds, judged by their lengths, form separate C₁₄H₁₉O₄N groups, and the shortest contact between those is H–O at 1.65 Å. Between atoms other than H it is O–O at 2.63 Å.", "No moments survive from a start with parallel spins.", "The band gap is indirect, from Γ to the zone-boundary point k = (0, 0, 0.5). The least direct gap lies at the zone-boundary point k = (0, 0, 0.5). Here k is in the reciprocal axes of the conventional cell."]}, "run_times": {"relaxation_and_ground_state": ["The learned potential PET-MAD, first guess at the structure, which DFT may not use (76 atoms): 46 s on 4 vCPUs (AMD EPYC).", "r²SCAN+rVV10 single point, 2 runs (76 atoms, spin-polarised): 11 s (16 k-points) and 13 s (18 k-points) on 16 vCPUs (AMD EPYC).", "r²SCAN+rVV10 relaxation, 4 runs (76 atoms): from 15 s (3×3×3 k-mesh, 2 steps) to 67 s (16 k-points, 15 steps) on 16 vCPUs, summing to 2.6 min.", "r²SCAN+rVV10 single point with band energies, 2 runs (76 atoms, 3×3×3 k-mesh): 25 s (bands at 11 k-points) and 45 s (bands at 46 k-points) on 16 vCPUs (Intel Xeon).", "Together these used 70 vCPU-minutes."]}}